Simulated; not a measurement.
{"formula": "LaBO3", "space_group": "P2_1/m", "property": "point defect", "of": {"defect": "Si on B's site"}, "method": {"name": "HSE06 supercell at one k-point, with the atoms held where r²SCAN left them after a search in PBEsol, and corrected for its size", "program": "VASP 6.6.1, with our DFT code for the band gap and the permittivities, and pydefect 0.10.1 for the correction"}, "notes": ["Charges from +1 to −1 were calculated, in a supercell of 60 atoms whose images lie 10.0 Å apart. There, at one mean-value k-point, away from Γ, VASP relaxed eleven defect structures with PBEsol, and then, with r²SCAN, the best at each charge that the defect held. A relaxation stops, often at its first step in the second functional, once it is predicted to gain under 4 meV more in the first or 8 meV in the second, and that gain is counted. One that runs out of steps may have up to 50 meV left. The size correction (after Kumagai and Oba) uses a static permittivity of 11.9 to 17.5 by axis.", "Only the nearest neighbours are listed, so longer bonds may be left out.", "The remaining notes are on the crystal's structure and ground state.", "A real form can lie above another if it is made at high pressure or temperature. DFT can also misrank two forms, as r²SCAN puts rutile above anatase, and hcp Co above bcc.", "The gap in r²SCAN is typically 20 to 30% too narrow, by our tests."], "caution": "Some of these results are doubtful; see the notes after them.", "values": {"host_band_gap_eV": 6.25, "stable_charges": [1, -1], "transition_levels": [{"charges": "+1/-1", "above_valence_band_eV": 3.91, "below_conduction_band_eV": 2.34}]}, "structure": {"cell": {"a": 4.188, "b": 5.09, "c": 6.339, "beta": 107.87}, "sites": [["La", "2e", 0.12, 0.25, 0.2756], ["B", "2e", 0.4974, 0.25, 0.753], ["O", "2e", 0.8264, 0.25, 0.8836], ["O", "4f", 0.3421, 0.0173, 0.6721]], "relaxed_in": "r²SCAN", "starting_structure": "a measured one from the Crystallography Open Database"}, "ground_state": {"method": "r²SCAN", "program": "our DFT code", "energy_above_hull_meV_per_atom": 16, "magnetic_order": "none"}, "notes_on_the_results": {"notes": ["VASP then ran HSE06 on three of the defect's structures and on the perfect cell, with the atoms held. Those are the states that were stable in r²SCAN or might become so, and the hybrid hasn't tested any other charge. The valence-band top is the perfect cell's highest level, moved by r²SCAN's step from its k-point to the true top, and the gap of 6.3 eV is HSE06's by our DFT code.", "As the Fermi level rises through the gap, the defect's charge goes from +1 to −1. (+1/−1) lies 3.91 eV above the valence-band top and 2.34 eV below the conduction-band bottom. It takes more than one electron at once (negative U), and there the charge 0 lies 0.26 eV higher.", "Counting from the valence-band top, the study from r²SCAN's energies, in the same gap, has (+1/−1) at 3.80 eV.", "At a charge of +1, it has 4 O at 1.60 to 1.73 Å, where B had 3 O at 1.37 Å, and lies 0.8 Å off the site, and one O atom has moved 1.0 Å off its site. At a charge of −1, it has 3 O at 1.69 Å, where B had 3 O at 1.37 Å, and lies 0.6 Å off the site.", "Much of the conduction-band bottom lies on La, whose 4f levels r²SCAN misplaces, so the defect's levels are less sure than usual.", "HSE06 often makes so wide a gap too narrow, by a few tenths of an eV or, in the widest, by over 2 eV, so levels may lie further from one edge or both than is given, and one just inside the true gap may be missed.", "The remaining notes are on the crystal's structure and ground state.", "The crystal lies 16 meV per atom above another structure of this formula, a measured one (COD 2208746) in space group Pnma."], "on_the_method": {"known_error": "Twenty donors' levels were 0.13 eV from measured ones on average, but the eight deeper than 0.1 eV were 0.3 off and the worst 1.2."}}, "run_times": {"this_property": ["Our DFT code, r²SCAN single point (10 atoms, 72 k-points): 7 s on 4 vCPUs (AMD EPYC).", "Our DFT code, HSE06 single point with band energies (10 atoms, 40 k-points, bands at 3 k-points): 35 s on 16 vCPUs (AMD EPYC).", "Our DFT code, r²SCAN single point with band energies (10 atoms, 144 k-points, bands at 4 k-points): 9 s on 4 vCPUs (AMD EPYC).", "Our DFT code, r²SCAN DFPT Γ-point phonons, permittivity and Born charges with their ground state (10 atoms, 72 k-points, further k-points of its own for the field's response): 13 s on 16 vCPUs (AMD EPYC).", "pydefect, finite-size charge corrections, 12 runs: 2 to 4 s each on 4 vCPUs, summing to 33 s.", "Its runs, timed or not, include those on the perfect crystal, and the semilocal search for the defect's structures."]}}